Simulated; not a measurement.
{"formula": "AgMnPtO6", "space_group": "C2/c", "property": "magnetic ground state among collinear orders", "method": {"name": "r²SCAN", "program": "dft", "known_error": "On oxides and halides that come out as metals without a U in our tests, it told rightly whether a magnet has a net moment or is an antiferromagnet in 25 of 44, and gave moments to 32 of 38 that have no magnetic order. Its competing phases and elements may have used any of our builds. Put on one zero, their energies agreed within 0.13 meV per atom in nine of ten, but about one magnetic run in fifty ended in another state."}, "notes": ["The moments are spins alone, and a site's is that within a sphere whose radius is about 0.4 of its atom's shortest bond.", "A label such as O2 counts that element's sites, in the structure's order.", "The values with spin–orbit coupling rest on a further run, with no atom moved and the spins started along c. All the others leave it out.", "Plain r²SCAN's moments in the antiferromagnetic metals that we tested were about right where the measured ones are large, but 1 to 2 μB too high where those are about 2 μB or less. Plain r²SCAN also gives moments, small or large, to many metals that have no magnetic order.", "Without a U, r²SCAN can turn an insulating oxide or halide with moments into a metal."], "caution": "Some of these results are doubtful; see the notes after them.", "values": {"magnetic_order": "antiferromagnetic", "kind_of_order_is_decided_in_this_method": false, "net_moment_μB_per_formula_unit": 0.0, "site_moments_μB": {"Ag": [0.12, -0.12], "Mn": [2.32, -2.32], "Pt": [0.15, -0.15], "O2": [0.08, -0.08], "O1": [0.12, -0.12]}, "with_spin_orbit": {"sizes_of_spin_moments_μB": {"Mn": 2.32, "Pt": 0.12}}, "without_it_on_the_same_k_points": {"sizes_of_spin_moments_μB": {"Mn": 2.32, "Pt": 0.15}}, "list_of_orders": [{"order": "parallel spins on Mn with Ag opposed", "energy_meV_per_magnetic_atom": 0}, {"order": "spins opposed in none of the Mn–Mn pairs at 5.04 Å and all at 5.36 Å", "energy_meV_per_magnetic_atom": 9.4}, {"order": "the ground state's order (spins opposed in 2/3 of the Mn–Mn pairs at 5.04 Å and 2/3 at 5.36 Å)", "energy_meV_per_magnetic_atom": 14.1}, {"order": "spins opposed in 2/3 of the Mn–Mn pairs at 5.04 Å and 1/3 at 5.36 Å", "energy_meV_per_magnetic_atom": 23}]}, "structure": {"cell": {"a": 5.141, "b": 8.581, "c": 9.105, "beta": 95.93}, "sites": [["Ag", "4a", 0, 0, 0], ["Mn", "4e", 0, 0.336, 0.25], ["Pt", "4e", 0, 0.668, 0.25], ["O", "8f", 0.1135, 0.4941, 0.137], ["O", "8f", 0.1596, 0.1848, 0.1333], ["O", "8f", 0.1768, 0.179, 0.6322]], "relaxed_in": "r²SCAN", "starting_structure": "a calculated one from the Alexandria database"}, "ground_state": {"method": "r²SCAN", "program": "dft", "energy_above_hull_meV_per_atom": 125}, "notes_on_the_results": {"notes": ["By their coarse meshes of k-points, the list's energies can be several meV off.", "The crystal's relaxation began in space group P-31c with 18 atoms in the primitive cell, and didn't keep that symmetry.", "The magnetic order is undecided, since the lowest states are too close to rank with confidence. One of them has a net moment of 2.0 μB per formula unit, and the values are for another. Spins are opposed in all of the Mn–Mn pairs at 5.00 Å and in none at 5.14 Å. The spins form alternating (100) layers, 2.6 Å apart.", "This is the lowest state found from 32 collinear starts. The list's distances and energies, per Mn, are from rougher runs with fewer k-points, on the structure to which parallel spins first relaxed. With the two compared states relaxed and with the full k-points, this state lies 2.3 meV per Mn below parallel spins. The list leaves out the state without moments, which lies at +1236.", "This order ends lower than in the list, after a relaxation that strains the crystal by up to 6.4% and shifts atoms by up to 0.10 Å.", "Parallel spins gain 3.4 meV per Mn when they are relaxed from this order's own structure. The comparison of the orders is with that state, on a finer k-mesh than the other final runs', on whose own mesh it lies 1.9 meV per Mn above this one."]}}